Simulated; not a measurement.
{"formula": "CsEuTaS4", "space_group": "P2_1/m", "property": "Mössbauer parameters", "of": {"nucleus": "151Eu"}, "method": {"name": "r²SCAN+rVV10", "program": "dft", "known_error": "In our tests its isomer shifts missed 26 measured ones by 1.3 mm/s on average, of a range of 14."}, "notes": ["The parameters are for atoms at rest. Velocities are for the γ ray of 21.54 keV. The coupling is eQVzz, for the ground level's tabulated quadrupole moment Q of +903 mb (Stone, IAEA, INDC(NDS)-0833, 2021).", "The isomer shift is against EuF₃, from the density at the nucleus by a straight line that is fitted to the measured shifts of 26 sites. It spreads the shifts of Eu(II) about half as widely again as they are measured. For Eu(III) it has held only in oxides and a fluoride. Beside Cl and Br, r²SCAN left that ion partly divalent, and its shift 4 mm/s too low. We haven't compared this nucleus's calculated couplings with measured ones.", "Spin–orbit coupling is left out, which can move the gradients at and beside Eu and Ta. In our tests it moved some heavy elements' by next to nothing, and Bi's in Bi₂Se₃ by over half.", "The gradients are those of the magnetic state, whose order, uneven filling of the orbitals or slight distortion can give a site a gradient or an asymmetry that the structure's symmetry forbids.", "The remaining notes are on the crystal's structure and ground state.", "r²SCAN can make the volume of a compound of divalent Eu 5% too small.", "r²SCAN puts europium's filled 4f states too high, so the real gap may be much wider than r²SCAN's.", "With spin–orbit coupling a gap in r²SCAN+rVV10 is usually too narrow, so it needn't be nearer the real one than the gap without.", "r²SCAN+rVV10 can choose the wrong magnetic order, or give one to a crystal that really has none."], "caution": "The crystal's structure or ground state is in some doubt; see the notes after the results.", "structure": {"cell": {"a": 6.81, "b": 6.882, "c": 9.465, "beta": 108.49}, "sites": [["Cs", "2e", 0.2244, 0.25, 0.4364], ["Eu", "2e", 0.2724, 0.25, 0.9536], ["Ta", "2e", 0.7117, 0.25, 0.8276], ["S", "2e", 0.9115, 0.25, 0.6754], ["S", "2e", 0.9161, 0.25, 0.0679], ["S", "4f", 0.5081, 0.008, 0.2112]], "relaxed_in": "r²SCAN+rVV10", "starting_structure": "a guess, made by putting other elements into another crystal's structure, and relaxing or resizing it with learned potentials"}, "values": {"sites": {"Eu": {"isomer_shift_mm_per_s": -11.9, "quadrupole_coupling_mm_per_s": 10.88, "Vzz_1e21_V_per_m2": 8.66, "asymmetry": 0.59, "Vzz_axis": "along b"}}}, "ground_state": {"method": "r²SCAN+rVV10", "program": "dft", "energy_above_hull_meV_per_atom": 21, "magnetic_order": "ferromagnetic", "kind_of_order_is_decided_in_this_method": false}, "notes_on_the_results": {"notes": ["No hyperfine field is given, since in our tests at Eu and Gd its contact part was 3 to 8 times the whole measured field.", "The remaining notes are on the crystal's structure and ground state.", "The magnetic order is undecided, since the lowest states are too close to rank with confidence."]}, "run_times": {"this_property": ["r²SCAN+rVV10 single point with electric field gradients (14 atoms, 120 k-points, spin-polarised): 67 s on 16 vCPUs (Intel Xeon)."]}}